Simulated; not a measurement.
{"formula": "PbF2", "space_group": "Fm-3m", "property": "sound speeds, the Debye temperature, and rough estimates of the thermal conductivity", "method": {"name": "Christoffel's equation for sound, starting from the crystal as relaxed in revTPSS", "program": "VASP 6.6.1", "run_in": "revTPSS", "by_quantity": ["Debye temperature, longitudinal speed of sound, transverse speed of sound: revTPSS, from the elastic constants"], "in_general": "The elastic constants, from strained cells in the ground state's own method, give the speeds and the Debye temperature. Cahill's model gives the conductivity of a glass, and Slack's formula a rough one for the crystal, with no scattering calculated and the anharmonicity guessed from Poisson's ratio. In our test on 51 measured crystals, with r²SCAN's elastic constants, Slack's was typically off by a factor of 2.6, either way. The ground state's own program gives the stresses. Our own scripts fit the elastic constants to them, and apply the published formulas."}, "structure": {"cell": {"a": 5.938}, "sites": [["Pb", "4a", 0, 0, 0], ["F", "8c", 0.25, 0.25, 0.25]], "relaxed_in": "revTPSS", "starting_structure": "a measured one from the Crystallography Open Database"}, "values": {"longitudinal_sound_speed_of_a_polycrystal_in_km/s": 3.66, "shear_sound_speed_of_a_polycrystal_in_km/s": 1.76, "Debye_mean_of_the_sound_speeds_in_km/s": 1.97, "highest_sound_speed_in_any_direction_in_km/s": 3.72, "lowest_sound_speed_in_any_direction_in_km/s": 1.7, "acoustic_impedance_of_a_polycrystal_in_MRayl": 28.4, "Debye_temperature_from_the_elastic_constants_in_K": 227, "least_lattice_thermal_conductivity_at_300_K_by_Cahill's_model_in_W/(m_K)": 0.56, "lattice_thermal_conductivity_at_300_K_by_Slack's_formula_in_W/(m_K)": 2.6}, "notes_on_the_results": {"notes": ["Sound, from the elastic constants by VASP's revTPSS: in a polycrystal 3.66 km/s lengthwise and 1.76 in shear, from a bulk modulus of 72.0 GPa, a shear modulus of 24.0 GPa and a density of 7.78 g/cm³. Its acoustic impedance is 28.4 MRayl.", "The three waves' speeds in km/s are 3.72, 1.70 and 1.70 along a. Over all directions they range from 1.70 to 3.72.", "Debye temperature: 227 K, from a mean speed of 1.97 km/s, which is over the single crystal's directions and weights the slowest waves most.", "Cahill's model gives 0.56 W/(m K) at 300 K for the conductivity that its lattice would have as a glass, which is roughly the least that it could have.", "Slack's formula gives 2.6 W/(m K) at 300 K, for 3 atoms in the primitive cell and a Grüneisen parameter of 2.13, which is only guessed from Poisson's ratio, 0.35. No scattering of phonons was calculated."]}, "run_times": {"this_calculation": ["The learned potential PET-OMat, finite-difference Hessian to precondition DFT's relaxation, 2 runs (3 atoms): 8 to 9 s each on 4 vCPUs (AMD EPYC).", "VASP, revTPSS relaxation in a fixed cell for the elastic constants, 2 runs (3 atoms, 7×7×7 k-mesh, 2 steps): 60 to 62 s each on 4 vCPUs (Intel Xeon).", "Together these used 9.3 vCPU-minutes."]}}